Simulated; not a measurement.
{"formula": "HfGeTe", "space_group": "P4/nmm", "property": "relaxed structure and formation energy", "method": {"name": "r²SCAN+rVV10", "program": "dft"}, "notes": ["DFT took every step of the relaxation. No distortion of lower symmetry was looked for, except any that an order of spins or orbitals brings, so the crystal may be unstable against one.", "The values with spin–orbit coupling rest on a further run, with no atom moved. All the others leave it out.", "The hull is built from a list of measured and predicted phases of these elements, in the same method. Most of those were relaxed by a learned potential and then loosely by DFT, which in a few left the potential's cell as it was.", "In our tests the cohesive energies of 22 transition metals missed by 0.4 eV per atom on average, and a compound carries its elements' errors in proportion.", "The states at the Fermi level are averaged over about 0.1 eV.", "The formation energy is relative to hcp Hf, diamond Ge and trigonal Te.", "A real form can lie above another if it is made at high pressure or temperature. DFT can also misrank two forms, as r²SCAN puts rutile above anatase, and hcp Co above bcc."], "caution": "Some of these results are doubtful; see the notes after them.", "structure": {"origin_choice": 2, "cell": {"a": 3.866, "c": 8.486}, "sites": [["Hf", "2c", 0.25, 0.25, 0.246], ["Ge", "2a", 0.75, 0.25, 0], ["Te", "2c", 0.25, 0.25, 0.6218]], "relaxed_in": "r²SCAN+rVV10", "before_relaxation": {"source": "a measured one from the Crystallography Open Database", "space_group": "P4/nmm", "origin_choice": 2, "cell": {"a": 3.87, "c": 8.5}, "sites": [["Hf", "2c", 0.25, 0.25, 0.241], ["Ge", "2a", 0.75, 0.25, 0], ["Te", "2c", 0.25, 0.25, 0.62]]}}, "values": {"formation_energy_eV_per_atom": -0.768, "energy_above_hull_meV_per_atom": 14, "cohesive_energy_eV_per_atom": 5.18, "band_gap_eV": 0.0, "states_at_fermi_level_per_eV_per_atom": 0.12, "unenhanced_sommerfeld_coefficient_mJ_per_K2_per_mol_of_atoms": 0.28, "density_g_per_cm3": 9.92, "volume_Å3_per_atom": 21.14, "magnetic_order": "none", "formation_energy_with_spin_orbit_eV_per_atom": -0.76, "band_gap_with_spin_orbit_eV": 0.0, "states_at_fermi_level_with_spin_orbit_per_eV_per_atom": 0.12, "dimensions_of_bonding": 3, "is_polar": false, "nearest_neighbours_Å": {"Ge–Ge": 2.73, "Hf–Ge": 2.84, "Hf–Te": 2.96}, "neighbours": {"Hf": "4 Ge at 2.84 Å and 5 Te (4 at 2.96 and 1 at 3.19 Å)", "Ge": "4 Ge at 2.73 Å and 4 Hf at 2.84 Å", "Te": "5 Hf (4 at 2.96 and 1 at 3.19 Å) and 4 Te at 3.43 Å"}, "shortest_distances_of_other_pairs_Å": {"Hf–Hf": 3.87}, "lowest_mixture_of_other_formulas": [{"formula": "HfGe2", "space_group": "Cmcm", "share_of_atoms": 0.5, "formation_energy_eV_per_atom": -0.518, "structure_is_from": "the Materials Project"}, {"formula": "HfTe2", "space_group": "P-3m1", "share_of_atoms": 0.5, "formation_energy_eV_per_atom": -0.981, "structure_is_from": "the Materials Project"}], "energy_above_that_mixture_meV_per_atom": -18, "lower_form_from_a_second_start": {"space_group": "P4/nmm", "origin_choice": 2, "cell": {"a": 3.721, "c": 9.908}, "sites": [["Hf", "2c", 0.25, 0.25, 0.214], ["Ge", "2a", 0.75, 0.25, 0], ["Te", "2c", 0.25, 0.25, 0.6526]]}}, "measured": ["Measured at an unlisted temperature: a = 3.870 Å and c = 8.500 Å (Onken et al., Zeitschrift für anorganische und allgemeine Chemie 333, 267, 1964; COD 1538440). The relaxed volume is 0.4% smaller. In the measured cell, the relaxed fractional coordinates put every atom within 0.05 Å of its measured place.", "Measured: density 9.88 g/cm³ (tetragonal, X-ray density).", "Measured: volume 21.22 Å³/atom (diffraction)."], "notes_on_the_results": {"notes": ["Through its 5 Te, Hf shares edges with 8 Hf, and corners with 4 Hf (Hf–Te–Hf 135°). That count leaves out Ge.", "Started from a learned potential's guess instead, DFT relaxes the crystal into another form, with space group P4/nmm and 22.87 Å³ per atom, which is 15 meV per atom lower.", "Neighbours in that form: Hf has 4 Ge at 2.82 Å, 4 Te at 2.94 Å and 4 Hf at 3.72 Å. Ge has 4 Ge at 2.63 Å and 4 Hf at 2.82 Å. Te has 4 Hf at 2.94 Å.", "In that form the strongest bonds, judged by their lengths, form layers, and the shortest contact between those is Te–Te at 4.01 Å.", "The other values and the later notes are of the crystal, and not of that form.", "The crystal lies 14 meV per atom above another structure of this formula, one from the Materials Project in space group P4/nmm too but with its atoms arranged differently. That structure has a formation energy of −0.782 eV per atom and 22.6 Å³ per atom, and is listed with 6 atoms in its primitive cell. On its own mesh of k-points, that structure's gap is zero in r²SCAN+rVV10.", "No lower state came from starting with parallel spins.", "It has no gap, as the valence and conduction bands overlap, by at least 0.41 eV.", "With spin–orbit coupling it has no gap, as the valence and conduction bands overlap by at least 0.39 eV. Without it there is none, as they overlap by at least 0.41 eV. The two overlaps come from different k-points, so a change in them needn't all be the coupling's."], "on_the_method": {"known_error": "On compounds with a large volume per atom in our tests, it missed measured formation enthalpies by 0.06 eV per atom and volumes by 1.7% on average. Its competing phases and elements may have used any of our builds. Put on one zero, their energies agreed within 0.13 meV per atom in nine of ten, but about one magnetic run in fifty ended in another state."}}, "run_times": {"relaxation_and_ground_state": ["r²SCAN+rVV10 single point, 11 runs (6 atoms): from 8 s (72 k-points, spin-polarised) to 12 s (648 k-points) on 4 vCPUs (AMD EPYC), summing to 1.8 min.", "r²SCAN+rVV10 relaxation, 3 runs (6 atoms): from 10 s (128 k-points, 4 steps) to 21 s (294 k-points, 7 steps) on 4 vCPUs (AMD EPYC), summing to 46 s.", "r²SCAN+rVV10 relaxation, 2 runs (6 atoms): 9 s (648 k-points, 4 steps) and 15 s (845 k-points, 7 steps) on 16 vCPUs (AMD EPYC).", "r²SCAN+rVV10 single point with band energies, 2 runs (6 atoms, 384 k-points): 8 s (bands at 178 k-points) and 10 s (bands at 515 k-points) on 16 vCPUs (AMD EPYC).", "r²SCAN+rVV10 single point with band energies, 2 runs (6 atoms, 384 k-points, bands at 45 k-points): 11 to 12 s each on 4 vCPUs (AMD EPYC).", "r²SCAN+rVV10 single point with density of states (6 atoms, 144 k-points, 1,152-point k-mesh for the density of states): 17 s on 4 vCPUs (AMD EPYC).", "r²SCAN+rVV10+SOC single point with density of states (6 atoms, 144 k-points, 1,152-point k-mesh for the density of states): 49 s on 16 vCPUs (AMD EPYC).", "r²SCAN+rVV10+SOC single point with band energies (6 atoms, 144 k-points, bands at 13 k-points): 8 s on 16 vCPUs (AMD EPYC).", "Together these used 39 vCPU-minutes."]}}